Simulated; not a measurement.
{"reaction": "SiF3(acac) → SiF2(acac) + F", "what": "Loss of F from (acetylacetonato)trifluorosilane as a radical, in the gas", "ligands": {"acac": "acetylacetonato"}, "about": "Each species is calculated as one uncharged molecule in vacuum, in its lowest form found, whatever its form in a real solid, liquid or vapour. Molecules are chosen to fill series, and some have never been made.", "series": ["Loss of X from Si(acac)X3 as a radical, in the gas", "Loss of F from SiF3Z as a radical, in the gas"], "method": {"program": "The DFT code, in Gaussian basis sets, with all electrons and scalar relativity (X2C).", "structures": "Shapes, conformers and spins were searched with the learned potential OrbMol-v2. The lowest few of each spin were then relaxed in PBE0-D3(BJ), which also gave the harmonic vibrations. That used x2c-TZVPPall on C and H, and the energies' basis on other atoms.", "energies": "Single points on those structures, each with a search for lower electronic states, in x2c-TZVPPall (quadruple zeta from K on) with added diffuse functions, and with no counterpoise correction. Open shells are unrestricted, and so is a singlet where that lowers it. Each species has the spin that is lowest in ωB97M-V, which is the main method. ωB97M(2) is a double hybrid.", "CCSD(T)": "On restricted Hartree–Fock orbitals, in x2c-TZVPPall, plus MP2's change on going to x2c-QZVPPall with added diffuse functions. Hf to Hg instead have cc-pwCVTZ-PP and cc-pwCVQZ-PP, with core potentials. The valence is correlated, with any shells just under it, and the rest is frozen. It isn't extrapolated to a complete basis.", "thermal_terms": "An ideal gas at 1 bar, of rigid rotors with PBE0-D3(BJ)'s unscaled harmonic vibrations. The entropy of modes under about 100 cm⁻¹ is damped by Grimme's formula. Only one conformer counts, so entropies and free energies of floppy molecules are rough. All the methods share these terms, and the spin–orbit shift.", "charges_and_bond_orders": "Intrinsic charges and spin populations come from the DFT code's own form of intrinsic atomic orbitals, and bond orders are Wiberg–Mayer indices in similar orbitals.", "spin_orbit_coupling": "Only degenerate radicals' first-order lowering is counted, from their PBE0 orbitals, or for a free atom from the DFT code's built-in PBE atom."}, "check_against_measurements": "On 36 measured main-group bond enthalpies (nearly all to H, halogens or alkyls, and none of them to Ga or In), ωB97M-V is off by a mean of 10 kJ/mol (3.1%), and passes the marks that were set beforehand. Its changes between like molecules are 18% off, and 40 of the 40 clear ones have the right sign. The other methods' mean errors are PBE0-D3(BJ) 4.7% on 39, r²SCAN-D4 5.4% on 39, ωB97M(2) 3.3%, CCSD(T) 3.3% on 38. Cases that the two ωB97M functionals were probably fitted to don't count for those.", "check_of_the_search": "Of 139 random reactions that were searched again, with 2.5 times the effort and other random starts, 0 of 263 species and 2 of 32 saddles came out over 4 kJ/mol lower. The largest fall in a barrier was 41 kJ/mol (13%). The reaction enthalpies moved by a mean of 0.1 kJ/mol (0.04%). That leaves out 1 whose repeat hadn't ended.", "products_less_reactants": {"enthalpy_at_298_K_kJ_per_mol": {"ωB97M-V": 492.5, "PBE0-D3(BJ)": 472.2, "r²SCAN-D4": 484.4, "ωB97M(2)": 491.9, "CCSD(T)": 484.6}, "agreement": "The 5 values agree on its sign. They span 20 kJ/mol, or 4% of ωB97M-V's.", "its_parts_kJ_per_mol": {"ωB97M-V electronic energy": 502.4, "spin–orbit shift": -1.7, "PBE0-D3(BJ) zero-point energy": -11.5, "heating to 298 K": 3.3}, "PBE0-D3(BJ)_entropy_at_298_K_J_per_mol_K": 133, "ωB97M-V_Gibbs_energy_at_1_bar_kJ_per_mol": {"298 K": 453, "500 K": 424, "700 K": 395}, "D3(BJ)_dispersion's_part_of_PBE0's_value_kJ_per_mol": 2.8}, "the_broken_bond_in_PBE0-D3(BJ)": {"ligand": "F", "distances_Å": {"Si–F": 1.612}, "bond_order": 0.61, "relaxed_force_constant_N_per_m": 465, "ligand's_intrinsic_charge_e": -0.59, "ligand's_Bader_charge_e": -0.85, "electronic_energy_to_part_the_unrelaxed_fragments_kJ_per_mol": 675, "their_relaxation_afterwards_kJ_per_mol": {"the rest": -193, "the ligand": 0}}, "ceilings_on_the_rate": {"method": "A rough ceiling, as no path was searched: the equilibrium constant, times the rate at which the two products would rejoin if every collision of hard spheres 5 Å across did so, and at most kT/h. A barrier to rejoining, a change of spin or the need to line up makes the real rate lower, perhaps by powers of ten. It's the forward rate alone, in the high-pressure limit, so a small molecule at a reactor's pressure can be far slower, and a surface far faster. The rates aren't checked against measurements, and an error of 10 kJ/mol changes one 8-fold at 300 °C. The methods share their entropies, whose error can be tenfold too, and isn't in the spread.", "200 °C": {"log10_of_the_rate_per_s": {"ωB97M-V": -37.3, "PBE0-D3(BJ)": -35.1, "r²SCAN-D4": -36.4, "ωB97M(2)": -37.2, "CCSD(T)": -36.4}, "spread_across_methods_in_powers_of_ten": 2.2, "in_ωB97M-V": {"set_by": "the products' parting", "ΔH_kJ_per_mol": 493, "log10_of_the_prefactor_of_exp(−ΔH/RT)_per_s": 17.2}}, "300 °C": {"log10_of_the_rate_per_s": {"ωB97M-V": -27.8, "PBE0-D3(BJ)": -25.9, "r²SCAN-D4": -27.0, "ωB97M(2)": -27.7, "CCSD(T)": -27.1}, "spread_across_methods_in_powers_of_ten": 1.8, "in_ωB97M-V": {"set_by": "the products' parting", "ΔH_kJ_per_mol": 493, "log10_of_the_prefactor_of_exp(−ΔH/RT)_per_s": 17.2}}, "400 °C": {"log10_of_the_rate_per_s": {"ωB97M-V": -21.1, "PBE0-D3(BJ)": -19.5, "r²SCAN-D4": -20.5, "ωB97M(2)": -21.0, "CCSD(T)": -20.5}, "spread_across_methods_in_powers_of_ten": 1.6, "in_ωB97M-V": {"set_by": "the products' parting", "ΔH_kJ_per_mol": 494, "log10_of_the_prefactor_of_exp(−ΔH/RT)_per_s": 17.2}}}, "species": [{"species": "SiF3(acac)", "name": "(acetylacetonato)trifluorosilane", "formula": "C5H7F3O2Si", "spin": "singlet", "starts_relaxed": {"by the learned potential": 24, "by DFT, until clearly higher": 1}, "in_PBE0-D3(BJ)": {"bonds_to_the_centre": [{"ligand": "F", "count": 1, "distances_Å": {"Si–F": 1.612}, "bond_order": 0.61, "relaxed_force_constant_N_per_m": 465, "ligand's_intrinsic_charge_e": -0.59}, {"ligand": "F", "count": 2, "distances_Å": {"Si–F": 1.593}, "bond_order": 0.65, "relaxed_force_constant_N_per_m": 501, "ligand's_intrinsic_charge_e": -0.56}, {"ligand": "acac", "count": 1, "binds": "by 2 of its 2 possible donor atoms", "distances_Å": {"Si–O": [1.711, 1.876]}, "sum_of_those_bonds'_orders": 1.04, "ligand's_intrinsic_charge_e": -0.28}], "angles_degrees": {"F–Si–F": [96, 122], "F–Si–O": [85, 90, 119, 179], "O–Si–O": [90]}, "centre's_charge_e": {"intrinsic": 2.0, "Bader": 3.34}, "dipole_moment_D": 7.74, "highest_filled_level_eV": -8.13, "orbital_gap_eV": 5.65, "zero_point_energy_kJ_per_mol": 325.2, "entropy_at_298_K_J_per_mol_K": 445, "strongest_harmonic_infrared_bands_[cm⁻¹,km/mol]": [[836, 456], [970, 215], [1443, 145], [1603, 699], [1686, 387]], "atoms_Å": "Si 0.000 0.000 0.000; F 1.610 -0.050 -0.041; F -0.175 0.529 -1.492; F -0.090 0.985 1.249; C -0.512 -3.938 0.671; C -0.993 -2.551 0.455; O -0.037 -1.687 0.282; C -2.322 -2.221 0.441; C -2.711 -0.886 0.231; C -4.146 -0.493 0.210; O -1.875 0.034 0.052; H -1.333 -4.636 0.812; H 0.092 -4.245 -0.186; H 0.144 -3.958 1.543; H -3.067 -2.986 0.591; H -4.809 -1.341 0.371; H -4.318 0.262 0.979; H -4.371 -0.027 -0.751"}}, {"species": "SiF2(acac)", "name": "(acetylacetonato)difluorosilicon", "formula": "C5H7F2O2Si", "spin": "doublet", "⟨S²⟩_in_ωB97M-V": 0.778, "starts_relaxed": {"by the learned potential": 24, "by DFT, until clearly higher": 1}, "in_PBE0-D3(BJ)": {"bonds_to_the_centre": [{"ligand": "F", "count": 2, "distances_Å": {"Si–F": 1.57}, "bond_order": 0.69, "relaxed_force_constant_N_per_m": 581, "ligand's_intrinsic_charge_e": -0.55}, {"ligand": "acac", "count": 1, "binds": "by 2 of its 2 possible donor atoms", "distances_Å": {"Si–O": [1.619, 1.619]}, "sum_of_those_bonds'_orders": 1.53, "ligand's_intrinsic_charge_e": -0.93}], "angles_degrees": {"F–Si–F": [106], "F–Si–O": [110], "O–Si–O": [109]}, "centre's_charge_e": {"intrinsic": 2.02, "Bader": 3.31}, "centre's_intrinsic_spin_population": 0.0, "dipole_moment_D": 2.98, "highest_filled_level_eV": -4.73, "orbital_gap_eV": 3.35, "zero_point_energy_kJ_per_mol": 313.8, "entropy_at_298_K_J_per_mol_K": 420, "strongest_harmonic_infrared_bands_[cm⁻¹,km/mol]": [[834, 87], [985, 258], [1085, 345], [1330, 210], [1424, 191]], "atoms_Å": "Si 0.000 0.000 0.000; F 1.205 -0.053 1.006; F 0.619 0.378 -1.393; C -3.204 1.961 1.131; C -2.392 0.797 0.725; O -1.076 1.117 0.463; C -2.836 -0.504 0.599; C -2.075 -1.590 0.219; C -2.547 -2.983 0.083; O -0.736 -1.440 -0.079; H -3.205 2.729 0.350; H -2.797 2.426 2.035; H -4.233 1.663 1.327; H -3.879 -0.689 0.818; H -1.989 -3.652 0.746; H -3.606 -3.055 0.326; H -2.397 -3.349 -0.938"}}, {"species": "F", "name": "fluorine atom", "formula": "F", "smiles": "[F]", "spin": "doublet", "⟨S²⟩_in_ωB97M-V": 0.752}], "run_times": ["search over shapes, conformers and spins, with the learned potential OrbMol-v2, 2 runs (17 to 18 atoms): 51 to 75 s each on 4 vCPUs (AMD EPYC).", "PBE0-D3(BJ) relaxations and vibrations, in the DFT code, 2 runs (17 to 18 atoms): 164 to 174 s each on 8 vCPUs (AMD EPYC).", "single points in four functionals, with PBE0's charges and bond orders, in the DFT code, 2 runs (17 to 18 atoms): 85 to 122 s each on 8 vCPUs (AMD EPYC).", "PBE0-D3(BJ) relaxations and vibrations, in the DFT code (1 atoms): 4 s on 4 vCPUs (AMD EPYC).", "single points in four functionals, with PBE0's charges and bond orders, in the DFT code (1 atoms): 3 s on 4 vCPUs (AMD EPYC).", "CCSD(T) in a triple-zeta basis, and MP2 in a quadruple-zeta one, in the DFT code (18 atoms): 804 s on 16 vCPUs (AMD EPYC).", "CCSD(T) in a triple-zeta basis, and MP2 in a quadruple-zeta one, in the DFT code, in which at least one calculation stopped for want of memory (17 atoms): 151 s on 16 vCPUs (AMD EPYC).", "CCSD(T) in a triple-zeta basis, and MP2 in a quadruple-zeta one, in the DFT code (17 atoms): 1,587 s on 32 vCPUs (AMD EPYC).", "CCSD(T) in a triple-zeta basis, and MP2 in a quadruple-zeta one, in the DFT code (1 atoms): 4 s on 4 vCPUs (AMD EPYC).", "PBE0-D3(BJ) single points of the two unrelaxed fragments, in the DFT code (17 atoms): 19 s on 4 vCPUs (AMD EPYC)."]}